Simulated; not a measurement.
{"formula": "Y6PtAs2S3", "space_group": "C2/m", "property": "optical response and colour of a metal", "method": {"name": "r²SCAN", "program": "dft", "known_error": "In our tests on 21 metals, its reflectance near 633 nm missed the measured one by 4 percentage points in the median, but by 19 to 28 in copper, TiN and AuAl₂, and in an earlier test by 38 in VN."}, "notes": ["The spectrum is that of independent particles, without local fields or spin–orbit coupling. The free electrons' damping isn't calculated, but taken as 0.1 eV. The transitions between bands are smeared by 0.1 eV, and their lifetimes, which would smooth peaks and dips, are left out.", "A reflectance is a flat surface's at normal incidence, and the colour is that of its mirror reflection in daylight. They and ε are means over polarisations. The film is free-standing and has that mean ε, and the sunlight is AM1.5G. The sphere is far smaller than the wavelength, and a value for a range is a mean over photon energy. The dip is the lowest clear local minimum from 390 to 750 nm, and its place is only rough.", "The lowest plasmon is taken as the first energy at which ε₁ rises through zero with an ε₂ under 2, or under 5 if that zero is sharp. The strongest peak of energy loss can lie far higher. Over 8 eV ε₁ often grazes zero, so the plasmon can be many eV wide, and another zero could have counted. Its energy hasn't been tested against measurement."], "values": {"unscreened_plasma_energy_of_free_electrons_eV": 2.65, "least_unscreened_plasma_energy_over_polarisations_eV": 1.89, "polarisation_of_plasmon_and_onset": "in the direction in which the crystal conducts best", "lowest_plasmon_eV": 13.11, "interband_onset_eV": null, "reflectance_percent": {"450 nm": 25, "550 nm": 23, "633 nm": 27, "650 nm": 30}, "permittivity_at_633_nm": {"ε1": 0.96, "ε2": 5.0}, "dip_in_reflectance": {"wavelength_nm": 570, "reflectance_percent": 23}, "interband_ε2": {"0.5 eV": 46, "0.75 eV": 32, "1 eV": 20, "1.25 eV": 12, "1.5 eV": 8.1, "2 eV": 4.8, "3 eV": 5.7, "5 eV": 7.6}, "colour_CIELAB": {"L*": 56, "a*": 3, "b*": -2, "C*": 4}, "sunlight_absorbed_by_an_opaque_piece_percent": 57, "daylight_through_a_10_nm_film_percent": 61, "width_of_hyperbolic_range_eV": 0.0, "absorption_of_a_small_sphere_in_water_um2_per_um3": {"400 to 700 nm": 18, "700 to 1350 nm": 14}, "mean_interband_ε2_from_800_to_2500_nm": 22}, "structure": {"cell": {"a": 17.603, "b": 3.995, "c": 8.078, "beta": 103.7}, "sites": [["Y", "4i", 0.1661, 0, 0.0816], ["Y", "4i", 0.1674, 0, 0.5825], ["Y", "4i", 0.4983, 0, 0.2454], ["Pt", "2a", 0, 0, 0], ["As", "4i", 0.3339, 0, 0.6669], ["S", "2c", 0, 0, 0.5], ["S", "4i", 0.3299, 0, 0.1678]], "relaxed_in": "r²SCAN", "starting_structure": "a calculated one from the Alexandria database"}, "ground_state": {"method": "r²SCAN", "program": "dft", "energy_above_hull_meV_per_atom": 41, "magnetic_order": "none"}, "notes_on_the_results": {"notes": ["The free electrons' plasma energy is 2.65 eV (3.2 along b, 2.7 nearly perpendicular to the ab plane and 1.9 at 6° from a). The plasmon is given for light polarised in the direction in which the crystal conducts best. That polarisation's ε₁ first rises through zero at 1.75 eV, but with an ε₂ of 6.3 that is too damped to count as a plasmon. The lowest zero that is sharp, or has little loss, is the plasmon at 13.11 eV.", "Up to 8 eV, the mean ε₂ of the transitions between bands has a local peak of 8.1 at 5.6 eV. For light polarised in the direction in which the crystal conducts best, the ε₂ of the transitions between bands is already over 1 at 0.3 eV, the lowest energy that is looked at, so no onset is given. A clear window, in which it stays under 1 just above the plasmon, is looked for only where the plasmon lies under 5 eV.", "At 633 nm, by axis, ε is 0.03 + 6.6i at 4° from a, 1.3 + 4.8i along b and 1.5 + 3.7i nearly perpendicular to the ab plane. Depending on the polarisation, the reflectance runs from 20 to 35%, a contrast of 15 points.", "Between 0.5 and 5 eV, a small sphere of it in water absorbs with its most prominent peak at 1.84 eV, where its cross-section for each volume is 25 μm² per μm³ and ε is −0.31 + 4.4i for the polarisation that absorbs most. By 5 eV that cross-section has risen further, to 39. The sphere's plasmon needs ε₁ near −3.5 and a small ε₂.", "From 6.45 eV to 7.34 eV, ε₁ is negative for one polarisation and positive for another, and that is the widest of several such stretches. But to count as hyperbolic it has to be larger in size than ε₂ in both, and no such range is 0.05 eV wide. Within that stretch it comes nearest at 7.00 eV, where ε is −0.74 + 7.1i along b and 0.58 + 6.7i at 16° from c."]}, "run_times": {"this_property": ["r²SCAN single point with independent-particle optics (12 atoms, 240 k-points, 120-point k-mesh for the optics, 180 bands, k·p interpolation between the k-points): 76 s on 16 vCPUs (AMD EPYC)."]}}